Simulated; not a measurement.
{"formula": "BaNi2Ge", "space_group": "Pmmn", "property": "plasma frequency and Fermi velocity", "method": {"name": "r²SCAN", "program": "The DFT code and BoltzTraP2 26.3.1", "known_error": "In our tests on 28 metals, its plasma frequencies missed the measured ones by 13% in the median and were mostly too high, most of all in the magnets Fe and FeSn, at 1.7 and 2.6 times the measured."}, "notes": ["BoltzTraP2 interpolated the bands from 1428 irreducible k-points. The sums over the Fermi surface are at 300 K, without spin–orbit coupling. The plasma frequency is Drude's, unscreened. All electrons are taken to have one mean free path λ, which isn't calculated. Correlations that make electrons heavier are left out."], "structure": {"origin_choice": 2, "cell": {"a": 4.125, "b": 6.624, "c": 5.993}, "sites": [["Ba", "2a", 0.25, 0.25, 0.1218], ["Ni", "4e", 0.25, 0.0649, 0.5927], ["Ge", "2b", 0.25, 0.75, 0.3938]], "relaxed_in": "r²SCAN", "starting_structure": "a calculated one from the Open Quantum Materials Database"}, "values": {"plasma_frequency_eV": 3.46, "rms_fermi_velocity_1e5_m_per_s": 4.55, "resistivity_times_mean_free_path_1e-16_ohm_m2": 20.6, "lowest_plasma_frequency_eV": 1.36, "highest_plasma_frequency_eV": 4.24, "resistivity_times_mean_free_path_along_best_axis_1e-16_ohm_m2": 13.8, "resistivity_times_mean_free_path_along_worst_axis_1e-16_ohm_m2": 92.3}, "ground_state": {"method": "r²SCAN", "program": "dft", "energy_above_hull_meV_per_atom": 19, "magnetic_order": "none"}, "notes_on_the_results": {"notes": ["The plasma frequency is 4.24 eV along b, 4.01 along a and 1.36 along c, with a root mean square of 3.46.", "The resistivity times λ is 13.8 × 10⁻¹⁶ Ω m² along b, 16.1 along a and 92.3 along c, with a harmonic mean of 20.6."]}, "run_times": {"this_property": ["r²SCAN single point with band energies (8 atoms, 280 k-points, bands at 96 k-points): 21 s on 4 vCPUs (Intel Xeon).", "r²SCAN single point with band energies, 6 runs (8 atoms, 280 k-points): from 9 s (bands at 320 k-points) to 67 s (bands at 1,428 k-points) on 16 vCPUs, summing to 2.5 min.", "BoltzTraP2, band interpolation and Boltzmann transport, 4 runs (8 atoms): from 5 s (6 bands, 96 irreducible k-points) to 15 s (6 bands, 1,428 irreducible k-points) on 4 vCPUs (AMD EPYC), summing to 32 s.", "Together these used 43 vCPU-minutes."]}}